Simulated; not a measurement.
{"fragment": "NiCp", "formula": "NiC5H5", "abbreviations": {"Cp": "cyclopentadienyl, C5H5"}, "face": "NiSi(111)", "about": "Part of a network of reactions for the thermal atomic layer deposition of NiSi on itself. The slab was cut from the crystal at rev-vdW-DF2's lattice (a = 5.156, b = 3.364, c = 5.600 Å), and is 8.2 Å thick, with its lowest 57% of atoms held and Ni and Si outermost. In rev-vdW-DF2 it had the lowest surface energy, by only 1 to 3%, of 39 endings of 9 low-index faces that aren't polar, each in its smallest cell, at chemical potentials midway between those of the film's equilibria with its two neighbouring solids. In rev-vdW-DF2's tests of this slab with Cl, CO and an adatom, a finer k-mesh than the energies' moved an energy of adsorption by up to 0.01 eV (0.8%), a wider cell (where the site was the same) by 0.009 eV (0.7%), and more held layers by 0.03 eV (2.3%), where the percentages are of those energies' mean size.", "method": "Plane-wave PAW DFT. rev-vdW-DF2 made the structures and vibrations, from starts that learned potentials proposed, and r²SCAN+rVV10, optB88-vdW and RPBE are single points on those structures. optB88-vdW is close kin to rev-vdW-DF2, so their agreement shows little, and RPBE has no dispersion, so it binds large fragments too weakly. A star marks what is adsorbed. Each fragment is alone in its cell on a clean face, where a film that grows is crowded and rough. Energies are electronic, with no zero-point energy unless they say so. The slab is Ni42Si48, with its lowest 51 atoms held, in a cell of 1.16 nm² by 25 Å, with a dipole correction. Its k-mesh is 2×2 shifted for structures and 3×3 shifted for energies, which are extrapolated from a Gaussian smearing of 0.2 eV. Each energy had a search for lower electronic states. rev-vdW-DF2's also tested for a magnet, and the other methods have spin only where it found one. Free molecules and solids were relaxed in rev-vdW-DF2 too, in cells and meshes of their own, and each method has one cutoff for them and the slab. Atoms count as bonded within 1.22 times the sum of their covalent radii plus 0.1 Å, and hollows of different stacking aren't told apart. Wavenumbers are with the slab held still, so by the reduced mass the stretch of a bond to one of its atoms is too low, by up to about half where that atom is much the lighter.", "search": "The learned potential PET-MAD relaxed 64 starts, which were made by docking it at random sites. It then tried 32 changes to the lowest. Another learned potential relaxed 96 more starts. DFT relaxed 5 of the proposed structures.", "known_errors": ["Against 9 binding energies of H, O and small molecules on Ru, Rh and Ir, derived from measurements, the mean absolute error was 0.33 eV (29% of the mean size) in rev-vdW-DF2, 0.49 (43%) in r²SCAN+rVV10, 0.33 (29%) in optB88-vdW and 0.29 (25%) in RPBE. In rev-vdW-DF2, all of them were too strong. RPBE's error is mostly that of NH₃ and two alkanes, which it binds too weakly or not at all. In rev-vdW-DF2, 7 differences between them of over 0.2 eV (0.61 on average) were 25% off, and 100% had the right sign. So rev-vdW-DF2 missed our pass mark (0.2 eV and 25%, with differences under 50% off and 85% right in sign). Trends between faces are barely tested. No measured case had a halogen, a precursor or a large ligand, or was on Mo or a compound.", "In all 26 whole reactions that were checked against tabulated enthalpies (of metal halides, carbonyls and RuO₄), all four methods put the way from the gaseous precursor to the film too far uphill, by a mean 1.6 to 1.9 eV a molecule (47% to 57% of the mean size). Their spread doesn't show this error, and how it's shared among the steps is unknown.", "A random 75 early fragments were searched again, about three times as hard and from another seed. In rev-vdW-DF2 that found a state over 0.1 eV lower (3% of a mean formation energy) in 6 of them, by at most 0.8 eV. The larger ones among them had had about 50 to 65 starts on PET-MAD, where later ones have 112."], "first_starts_that_became_something_else_on_PET-MAD": {"NiH(cyclo[CCHCHCHCH])*": 1}, "formation_energy_eV": {"reaction": "Ni(solid) + 5 CH4(g) → Ni(Cp)* + 7.5 H2(g)", "rev-vdW-DF2": 4.07, "r²SCAN+rVV10": 4.61, "optB88-vdW": 4.07, "RPBE": 5.37, "range": "1.30 eV, 29% of their mean size (0.54 eV without RPBE)", "signs": "agree"}, "in_rev-vdW-DF2": {"bonded": "Ni to 1 Ni and 3 Si", "bonds_to_the_slab_Å": {"Ni1–Si(s)": [2.29, 2.3, 2.35], "Ni1–Ni(s)": [2.62]}, "own_bonds_Å": {"Ni1–C2": 2.16, "Ni1–C4": 2.14, "C2–C4": 1.43, "Ni1–C6": 2.11, "C4–C6": 1.42, "Ni1–C8": 2.11, "C6–C8": 1.44, "Ni1–C10": 2.16, "C2–C10": 1.42, "C8–C10": 1.43}, "bader_charge_e": -0.25, "bader_charges_e": {"Ni1": -0.09, "C2": -0.1, "C4": -0.1, "C6": -0.1, "C8": -0.1, "C10": -0.09}, "work_function_eV": {"clean": 4.92, "with_it": 4.37}, "d_band_centre_of_the_bonded_atoms_when_clean_eV": -1.9, "largest_move_of_a_slab_atom_Å": 0.24, "wavenumbers_cm-1": "42 65 75 143 155 165 284 300 352 567 569 788 800 814 815 819 884 887 988 1000 1039 1040 1107 1245 1322 1324 1400 1412 3125 3133 3141 3144 3154", "poses_and_their_eV_above_it_on_the_structures_mesh": [["Ni to 1 Ni and 3 Si", 0.0], ["Ni to 2 Ni and 3 Si", 0.12], ["Ni to 2 Ni and 3 Si; C to 1 Si", 0.15], ["Ni to 2 Ni and 3 Si; C to 1 Si; C to 1 Ni", 0.26]], "structure_Å": "Ni1 0.00 0.00 1.07; C2 -1.14 0.50 2.84; H3 -2.10 1.00 2.85; C4 -0.94 -0.92 2.76; H5 -1.72 -1.67 2.69; C6 0.46 -1.17 2.77; H7 0.94 -2.14 2.71; C8 1.13 0.10 2.85; H9 2.21 0.25 2.87; C10 0.13 1.12 2.91; H11 0.32 2.19 2.97; Si(s) -1.08 -1.37 -0.51; Ni(s) -1.92 0.89 -0.48; Si(s) 0.19 1.79 -0.36; Si(s) 1.82 -0.45 -0.24"}, "run_times": ["a search for a fragment's poses with the learned potential PET-MAD (101 atoms): 311 s on 16 vCPUs (AMD EPYC).", "relaxations with a learned potential, and not DFT (101 atoms): 12 s on one shared H100.", "rev-vdW-DF2 relaxation of a slab, 6 runs (90 to 101 atoms): 40 to 790 s each on 16 vCPUs (AMD EPYC).", "rev-vdW-DF2 single point on a slab, with a search for lower electronic states, 3 runs (90 to 101 atoms): 27 to 426 s each on 16 vCPUs (AMD EPYC).", "r²SCAN+rVV10 single point on a slab, with a search for lower electronic states, 2 runs (90 to 101 atoms): 126 to 210 s each on 16 vCPUs (AMD EPYC).", "optB88-vdW single point on a slab, with a search for lower electronic states, 2 runs (90 to 101 atoms): 44 to 74 s each on 16 vCPUs (AMD EPYC).", "RPBE single point on a slab, with a search for lower electronic states, 2 runs (90 to 101 atoms): 29 to 63 s each on 16 vCPUs (AMD EPYC).", "rev-vdW-DF2 force constants of an adsorbate by finite differences in the DFT code, 2 runs (101 atoms): 791 to 806 s each on 16 vCPUs (AMD EPYC)."]}